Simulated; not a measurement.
{"formula": "KCl", "space_group": "Pm-3m", "property": "electronic permittivity and Born charges", "method": {"name": "HSE06 perturbation theory, with the ions held, on the structure from r²SCAN+rVV10", "program": "dft", "known_error": "In our tests of HSE06 on 19 crystals without moments, the electronic permittivity was typically 2% from the measured one, and at worst 35% too low."}, "notes": ["The indices and the reflectance, at normal incidence, hold well below the gap and above the vibrations, and the polarisability is by Clausius and Mossotti's relation.", "The structure's stability wasn't tested in HSE06.", "The remaining notes are on the crystal's structure and ground state.", "A real form can lie above another if it is made at high pressure or temperature. DFT can also misrank two forms, as r²SCAN puts rutile above anatase, and hcp Co above bcc.", "The gap of a halide in r²SCAN+rVV10 is typically 25 to 35% too narrow, by our tests."], "values": {"electronic_permittivity": 2.51, "refractive_index": 1.58, "principal_refractive_indices": [1.583, 1.583, 1.583], "birefringence": 0.0, "reflectance_below_the_gap": 0.051, "electronic_polarisability_Å3_per_formula_unit": 4.15, "electronic_permittivity_tensor": [[2.51, 0, 0], [0, 2.51, 0], [0, 0, 2.51]], "born_charges_e": [{"site": "K", "mean": 1.18}, {"site": "Cl", "mean": -1.18}]}, "measured": ["Measured on KCl (NaCl type, Fm-3m): electronic permittivity 2.1 (infrared reflectivity oscillator fit).", "Measured on KCl (NaCl type, Fm-3m): electronic permittivity 2.13.", "Measured on KCl (sylvite): refractive index 1.49 (at 589 nm, mineral).", "Measured on KCl (Fm-3m): refractive index 1.4904 (at 589 nm).", "Measured on KCl (sylvite, Fm-3m): refractive index 1.4567 (at 10018.4 nm, in air)."], "structure": {"cell": {"a": 3.733}, "sites": [["K", "1a", 0, 0, 0], ["Cl", "1b", 0.5, 0.5, 0.5]], "relaxed_in": "r²SCAN+rVV10", "starting_structure": "a calculated one from the Materials Project"}, "ground_state": {"method": "r²SCAN+rVV10", "program": "dft", "energy_above_hull_meV_per_atom": 30, "magnetic_order": "none"}, "notes_on_the_results": {"notes": ["The remaining notes are on the crystal's structure and ground state.", "The crystal lies 30 meV per atom above another structure of this formula, a measured one (COD 9003112) in space group Fm-3m."]}, "run_times": {"this_property": ["HSE06 single point (2 atoms, 54 k-points): 7 s on 16 vCPUs (Intel Xeon).", "HSE06 DFPT permittivity and Born charges with their ground state (2 atoms, 54 k-points, further k-points of its own for the field's response): 10 s on 16 vCPUs (Intel Xeon).", "Together these used 4.5 vCPU-minutes."]}}